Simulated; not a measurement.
{"formula": "Sm3WO6(BO3)", "space_group": "P6_3", "property": "lattice thermal conductivity", "of": {"temperature_K": 600}, "method": {"name": "the phonons' Boltzmann equation with three-phonon, four-phonon and isotope scattering, and wave-like tunnelling between branches, on forces from r²SCAN", "program": "Our DFT code, phono3py 4.13 and FourPhonon 1.3, with our own scripts for the force constants", "known_error": "In our test of r²SCAN near 300 K on 7 crystals with such strongly damped phonons, it was typically a factor of 1.4 from the measured value, and mostly too low."}, "notes": ["The crystal is taken as perfectly ordered, and any mixing of its elements on one kind of site, as in a solid solution, would usually lower the conductivity, and greatly if their masses differ widely.", "The conductivity is a mean over directions, for the perfect lattice as it is at 0 K, whether or not that survives to this temperature.", "The force constants were fitted to the forces in 50 randomly displaced supercells, with Born charges found by perturbation theory in our DFT code with r²SCAN.", "The strongest bonds set the cubic forces' share, which says little of a loosely held atom.", "The carriers' medians are weighted by the heat that each mode carries, and that of the free path needn't be the product of the other two. These medians follow whichever modes still carry the heat, so more scattering can raise them.", "Branches are counted from the lowest at each wavevector.", "The phonons' mesh has 225 wavevectors, and a listed mode's share of the heat is that of all its equivalent wavevectors together. The modes nearest Γ also stand for the longer waves that the mesh misses, so their shares, and those of the lowest frequencies, depend on the mesh.", "Tunnelling between branches is in the conductivity, and is left out of the shares of the heat and of the medians.", "The 4f levels of Sm, which scatter phonons and hold heat in a real crystal, are left out.", "An element's sites are numbered in the order in which the structure lists them.", "Wavevectors q are in the reciprocal axes of the conventional cell.", "Our tests of these vibrations against measurement had no crystal with a partly filled 4f shell in the core.", "The values leave out spin–orbit coupling.", "The remaining notes are on the crystal's structure and ground state.", "Sm is calculated as trivalent, with its 4f electrons held in the core, so their moment and levels are left out. Its PAW file is pslibrary's, regenerated with an added f projector that was set by agreement with VASP.", "Sm's empty 4f level may really lie below the conduction band, and narrow the gap.", "The gap in r²SCAN is usually too narrow, unless a real 4f level lies inside it.", "The ground state's values with spin–orbit coupling are our DFT code's without it, plus the changes that VASP finds in r²SCAN, since our DFT code can't add it with our PAW files that hold 4f electrons in the core."], "caution": "Some of these results are doubtful; see the notes after them.", "structure": {"cell": {"a": 8.602, "c": 5.457}, "sites": [["Sm", "6c", 0.0838, 0.3584, 0], ["W", "2b", "1/3", "2/3", 0.4583], ["B", "2a", 0, 0, 0.3409], ["O", "6c", 0.048, 0.1778, 0.3496], ["O", "6c", 0.1366, 0.6204, 0.229], ["O", "6c", 0.1992, 0.73, 0.6631]], "relaxed_in": "r²SCAN", "starting_structure": "a calculated one from the Materials Project"}, "values": {"conductivity_W_per_m_K": 1.8, "conductivity_by_axis_W_per_m_K": {"a": 1.7, "b": 1.7, "c": 1.9}, "isotopically_pure_conductivity_W_per_m_K": 1.9, "conductivity_in_100_nm_grains_W_per_m_K": 1.6, "conductivity_by_axis_within_one_100_nm_grain_W_per_m_K": {"a": 1.5, "b": 1.5, "c": 1.7}, "frequency_below_which_heat_is_carried_in_100_nm_grains_cm-1": {"50%": 53, "90%": 228}, "percent_of_heat_by_the_lowest_three_branches_in_100_nm_grains": 74, "lattice_thermal_diffusivity_mm2_per_s": 0.6, "isochoric_heat_capacity_MJ_per_m3_K": 2.99, "heat_carriers": {"median_free_path_nm": 14, "median_speed_km_per_s": 2.6, "median_lifetime_ps": 4.7, "percent_of_heat_capacity_that_carries_half_the_heat": 0.52}, "frequency_below_which_heat_is_carried_cm-1": {"50%": 48, "90%": 163}, "percent_of_heat_by_frequency_cm-1": {"0 to 50": 55, "50 to 100": 29, "100 to 150": 5, "150 to 200": 2, "200 to 250": 1, "250 to 300": 1, "300 to 350": 2, "over 350": 5}, "percent_of_heat_by_branch": {"1": 24, "2": 35, "3": 20, "4": 2, "5": 1, "6": 1, "7 to 84": 17}, "modes_that_carry_the_most_heat": [{"branch": 2, "at": "q = (1/5, 0, 1/9)", "equivalent_wavevectors": 12, "frequency_cm-1": 34, "speed_km_per_s": 2.8, "lifetime_ps": 16, "percent_of_heat": 10.1}, {"branch": 1, "at": "q = (1/5, 0, 1/9)", "equivalent_wavevectors": 12, "frequency_cm-1": 32, "speed_km_per_s": 2.8, "lifetime_ps": 9.2, "percent_of_heat": 6.2}, {"branch": 2, "at": "q = (1/5, 0, 0)", "equivalent_wavevectors": 6, "frequency_cm-1": 27, "speed_km_per_s": 2.8, "lifetime_ps": 15, "percent_of_heat": 6.1}, {"branch": 3, "at": "q = (1/5, 0, 0)", "equivalent_wavevectors": 6, "frequency_cm-1": 48, "speed_km_per_s": 5.0, "lifetime_ps": 4.7, "percent_of_heat": 6.1}, {"branch": 1, "at": "q = (1/5, 0, 0)", "equivalent_wavevectors": 6, "frequency_cm-1": 25, "speed_km_per_s": 2.9, "lifetime_ps": 13, "percent_of_heat": 5.6}, {"branch": 3, "at": "q = (1/5, 0, 1/9)", "equivalent_wavevectors": 12, "frequency_cm-1": 58, "speed_km_per_s": 4.6, "lifetime_ps": 3.0, "percent_of_heat": 5.3}, {"branch": 3, "at": "q = (0, 0, 1/9)", "equivalent_wavevectors": 2, "frequency_cm-1": 37, "speed_km_per_s": 5.4, "lifetime_ps": 12, "percent_of_heat": 4.5}, {"branch": 2, "at": "q = (1/5, 1/5, 1/9)", "equivalent_wavevectors": 12, "frequency_cm-1": 49, "speed_km_per_s": 2.6, "lifetime_ps": 6.4, "percent_of_heat": 3.0}], "heat_capacity_weighted_anharmonic_linewidth_percent_of_frequency": 5.1, "cubic_forces_at_classical_thermal_displacements_percent_of_harmonic": 20, "four_phonon_percent_of_heat_carrying_phonons_scattering": 10, "tunnelling_percent_of_conductivity": 33}, "ground_state": {"method": "r²SCAN", "program": "our DFT code", "energy_above_hull_meV_per_atom": 0, "magnetic_order_without_4f_moments": "none"}, "notes_on_the_results": {"notes": ["The conductivity would be 8% higher without four-phonon scattering, and unchanged in the relaxation-time approximation.", "Our own correction for the longest sound waves, which phono3py's mesh samples poorly, gives 12% of the conductivity.", "The grains' walls are taken to scatter every phonon. The conductivity in grains includes 0.59 W/(m K) of tunnelling, which was calculated again with the walls' scattering added to the modes' widths. The values by axis within one grain include tunnelling.", "Tunnelling isn't calculated again for the mean values without four-phonon scattering and with one isotope of each element, but is held at 0.59 W/(m K).", "By the fitted force constants, the lowest optical mode at Γ is 91 cm⁻¹, moving the atoms mostly perpendicular to c, with 68% of its kinetic energy on Sm and 29% on O (25% on O3); and the lowest mode of the waves that double the cell, at M, is 59 cm⁻¹, moving the atoms mostly along c, with 60% of its kinetic energy on Sm, 21% on O and 17% on W. A mode can be low because its atoms are heavy, so these shares needn't show which atom is held most loosely.", "At 600 K its phonons are strongly damped. Heat then also shifts their frequencies, which is left out, and can change the value by a third or more.", "A separate calculation of its harmonic spectrum, by frozen waves, found no imaginary mode at its own wavevectors."]}, "run_times": {"this_property": ["Drawing of randomly displaced supercells: 3 s on 4 vCPUs (AMD EPYC).", "Our DFT code, r²SCAN single point, 54 runs: from 8 s (84 atoms, 4 k-points) to 44 s (140 atoms, 2×2×2 k-mesh) on 16 vCPUs (AMD EPYC), summing to 16 min.", "Our DFT code, r²SCAN DFPT permittivity and Born charges with their ground state (28 atoms, 45 k-points): 2.4 min on 16 vCPUs (AMD EPYC).", "phono3py and FourPhonon, phonon Boltzmann transport with three-phonon scattering and randomly sampled four-phonon processes, after a fit of force constants to given forces (28 atoms, 225 three-phonon q-points): 4.8 min on 16 vCPUs (AMD EPYC).", "Together these used 6.3 vCPU-hours."]}}